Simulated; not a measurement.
{"material": "amorphous La₂Hf₂O₇", "defect": "Ce in place of Hf", "method": "These results are calculated by density functional theory, in the hybrid HSE06 unless a key names another functional. The film is modelled by 6 periodic cells, with no surface, which were chosen from 8 for a low energy and a wide gap. First the learned potential PET-MAD-S 1.6 quenched them from the melt at about 80 K/ps, with springs to keep hot anions from pairing. r²SCAN then aged each by keeping whichever of over 100 local disturbances lowered it, and r²SCAN+rVV10 relaxed it to zero stress. Plain r²SCAN then relaxed its atoms once more. Each site is a random Hf atom of a cell. The film only relaxes about the defect, and isn't melted or annealed with it, so an impurity that was there during growth may be bonded otherwise. Our plane-wave PAW DFT code relaxed each charge at fixed volume and spin, first in r²SCAN (500 eV) from distorted starts and from the neighbouring charges' structures, and then in HSE06 (450 eV) from the best of those, at Γ. Spin–orbit coupling and zero-point motion are left out. Charged cells have Kumagai and Oba's correction, and vertical levels that of Gake et al., both in our own code, with the film's dielectric constants from perturbation theory in r²SCAN, at Γ in one to three of its cells.", "known_error": "In our tests, mostly on vacancies, H and main-group guests in oxides and nitrides, a site's thermodynamic level in HSE06 moved by 0.05 eV in VASP at the same structures (root mean square), by 0.2 in a cell four times as large, and by 0.2 with 60% more starts, which moved a mean of six sites by 0.1. Most hardly moved, and a few by 1 eV or more. Those starts moved HSE06's vertical levels by 0.4 eV, and formation energies in both HSE06 and r²SCAN by 0.2, apart from two sites in Si₃N₄. Where we compared them, HSE06's gaps of such cells lay from about 1.5 eV under measured ones (SiO₂ and AlN) to about 1 over (Nb₂O₅), so whether a level near an edge is in a real film's gap isn't settled.", "check_against_measurements": "In HSE06, eleven vertical levels in amorphous oxides were 0.9 eV from measured absorption, photoemission and detrapping energies (root mean square), which misses our bar of 0.6, though an absorption also has the attraction that these leave out. The error in a change was 1.2 eV, against 2.1 for predicting none. HSE06's thermodynamic levels in two silicate glasses failed against redox potentials in melts: under 80% of pairs were in order, and changes were worse than predicting none. A melt compensates each charge and these cells don't, and the errors follow the defect's charge, by about 1 eV for each unit.", "definitions": "A level is the Fermi level at which two relaxed charges are equal in energy, whatever barrier lies between them. A vertical level keeps the atoms of its first charge, and has no attraction between electron and hole. Each method's edges are its own highest filled and lowest empty levels of the same cell with nothing added. They can be tail states, and they and the film's own traps can lie on the miscoordinated atoms that a fast quench leaves. U is the level at which a charge gains an electron less that at which it loses one. It is given only at sites where every carrier is on or beside the defect, and the spin on the Ce changes in both steps with no bond between anions made or broken, so its mean needn't be the difference of the mean levels. A carrier counts as spread if under about half of it lies in a sphere of 15 atoms' volume. So small a cell can't hold a shallow, hydrogen-like state. A state with no unpaired electron is spin-restricted. Each method has its own state of each charge, which is the lowest that it found, except that one with a spread carrier has to be 0.7 eV lower to count, and one with a carrier trapped elsewhere 0.5 eV. Charges that weren't tried can be lower, as the film itself can trap further carriers. A bond is any contact within 0.45 Å of the covalent radii's sum that no third atom bridges at over 80°. Formation energies have the Fermi level at the method's own valence edge, and exchange atoms with fcc Ce and hcp Hf. They leave out what the glass itself gained, where undoing the defect shows a gain. If the Ce held all the change, its formal valence would be the charge plus 4. An atom's spin or share is that in its Voronoi cell.", "charges_tried": ["+1", "0", "−1"], "site": "1 of 6", "place_angstrom": [11.11, 9.93, 4.59], "bonds_of_the_Hf_that_was_there_in_r2scan": "O at 2.04, O at 2.05, O at 2.07, O at 2.08, O at 2.10, O at 2.15 Å", "the_host_cells_atoms_by_number_of_bonds_in_r2scan": {"Hf": {"6": 19, "7": 1}, "La": {"5": 1, "6": 3, "7": 10, "8": 6}, "O": {"3": 19, "4": 50, "5": 1}}, "structure_before_relaxing_made_from_the_r2scan_host": {"lattice_angstrom": [[11.608, 0.095, 0.041], [0.098, 11.899, -0.053], [0.039, -0.054, 11.783]], "positions_angstrom": {"Hf1": [2.3, 10.76, 7.06], "Hf2": [0.79, 4.84, 4.9], "Hf3": [5.36, 8.16, 6.42], "Hf4": [9.33, 5.96, 0.59], "Hf5": [12.0, 3.34, 2.04], "Hf6": [7.18, 4.64, 6.72], "Hf7": [10.53, 9.94, 8.45], "Hf8": [11.01, 7.3, 10.28], "Hf9": [6.46, 11.43, 2.83], "Hf10": [2.31, 1.45, 9.1], "Hf11": [8.48, 4.21, 9.74], "Hf12": [7.86, 10.2, 6.38], "Hf13": [5.86, 2.86, 3.51], "Hf14": [9.37, 4.67, 3.54], "Hf15": [5.29, 5.91, 8.94], "Hf16": [5.64, 5.4, 0.43], "Hf17": [10.75, 1.04, 11.01], "Hf18": [11.95, 11.83, 1.99], "Hf19": [5.27, 2.53, 9.49], "La20": [11.95, 7.47, 2.62], "La21": [5.07, 8.8, 0.74], "La22": [3.11, 9.66, 3.96], "La23": [3.27, 1.43, 1.13], "La24": [8.85, 1.22, 4.67], "La25": [11.21, 3.37, 7.79], "La26": [3.75, 5.93, 3.11], "La27": [5.24, 10.35, 9.31], "La28": [2.32, 4.95, -1.04], "La29": [9.91, 7.21, 6.02], "La30": [0.83, 1.23, 5.16], "La31": [8.38, 0.95, 8.76], "La32": [7.75, 7.97, 9.56], "La33": [5.32, 0.71, 6.45], "La34": [3.8, 4.11, 6.44], "La35": [8.78, 10.27, 12.15], "La36": [7.78, 2.22, 0.89], "La37": [1.71, 7.23, 7.32], "La38": [1.63, 10.26, 10.71], "La39": [7.38, 8.02, 3.5], "O40": [5.92, 3.92, 1.78], "O41": [-0.69, 1.63, 12.9], "O42": [8.58, 3.53, 7.79], "O43": [11.54, 5.56, 6.75], "O44": [3.67, 5.67, 0.75], "O45": [4.19, 15.46, 3.96], "O46": [1.38, 4.94, 2.91], "O47": [5.87, 10.18, 6.88], "O48": [4.84, 4.4, 10.46], "O49": [3.82, 1.71, 10.62], "O50": [5.62, 1.35, 1.9], "O51": [7.48, 5.73, 8.66], "O52": [8.1, 0.23, 2.09], "O53": [2.48, 5.85, 5.37], "O54": [5.7, 3.97, 8.1], "O55": [7.17, 2.68, 10.26], "O56": [1.06, -1.17, 5.42], "O57": [7.46, 10.51, 4.42], "O58": [8.72, 0.52, 11.18], "O59": [1.48, 3.27, 9.17], "O60": [9.97, 2.69, 9.98], "O61": [3.13, 11.29, 8.85], "O62": [11.04, 11.21, 0.35], "O63": [1.2, 12.61, 10.5], "O64": [1.77, 3.29, 0.6], "O65": [10.79, 6.0, 4.16], "O66": [0.92, 9.56, 8.04], "O67": [3.4, 5.74, 8.36], "O68": [8.04, 3.09, 3.33], "O69": [9.97, 9.96, 6.36], "O70": [3.36, 8.91, 6.64], "O71": [5.82, 6.83, 1.88], "O72": [8.41, 5.35, 5.27], "O73": [10.23, 4.37, 1.59], "O74": [0.47, -2.08, 2.81], "O75": [10.11, 7.82, 8.42], "O76": [3.9, 2.15, 7.91], "O77": [10.5, -0.09, 9.21], "O78": [8.98, 7.74, 11.55], "O79": [10.99, 9.3, 10.36], "O80": [1.21, 6.81, 9.69], "O81": [12.95, 1.63, 2.8], "O82": [5.53, 7.96, 8.49], "O83": [10.8, 11.91, 3.81], "O84": [3.54, 11.6, 5.65], "O85": [11.29, 6.77, 0.47], "O86": [1.33, 0.75, 7.48], "O87": [7.07, 9.62, 1.88], "O88": [7.77, 0.34, 6.58], "O89": [7.76, 4.86, -0.12], "O90": [0.42, 8.12, 5.25], "O91": [6.01, 0.71, 8.83], "O92": [3.73, 9.47, 10.88], "O93": [9.95, 5.5, 10.23], "O94": [1.49, 3.3, 5.99], "O95": [6.71, 9.75, -0.85], "O96": [11.01, 3.4, 4.01], "O97": [6.22, 1.01, 4.32], "O98": [8.61, 6.21, 2.43], "O99": [5.6, 6.07, 6.63], "O100": [8.39, 10.16, 8.48], "O101": [2.1, 11.41, 1.05], "O102": [6.24, 3.32, 5.58], "O103": [7.49, 8.18, 6.09], "O104": [-1.85, 8.52, 3.77], "O105": [2.62, 7.84, 2.62], "O106": [5.87, 6.81, 10.77], "O107": [10.42, 1.79, 6.3], "O108": [4.63, 10.61, 2.49], "O109": [5.01, 8.07, 4.44], "Ce110": [11.11, 9.93, 4.59]}}, "gap_in_hse06_ev": 5.25, "gap_in_r2scan_ev": 4.15, "levels": [{"charges": "+1/0", "above_valence_edge_in_hse06_ev": 0.92, "below_conduction_edge_in_hse06_ev": 4.33, "above_valence_edge_in_r2scan_ev": 0.24, "notes_on_hse06": ["Here the spin changes on the atoms beside the Ce, and hardly on the Ce itself."]}, {"charges": "0/−1", "above_valence_edge_in_hse06_ev": 3.56, "below_conduction_edge_in_hse06_ev": 1.68, "above_valence_edge_in_r2scan_ev": 3.02}], "vertical_levels": [{"from_charge": "+1", "to_charge": "0", "above_valence_edge_in_hse06_ev": 2.37, "below_conduction_edge_in_hse06_ev": 2.88}, {"from_charge": "0", "to_charge": "+1", "above_valence_edge_in_hse06_ev": -0.22, "below_conduction_edge_in_hse06_ev": 5.47, "notes_on_hse06": ["Here it lies within the valence band."]}, {"from_charge": "0", "to_charge": "−1", "above_valence_edge_in_hse06_ev": 4.83, "below_conduction_edge_in_hse06_ev": 0.42}, {"from_charge": "−1", "to_charge": "0", "above_valence_edge_in_hse06_ev": 2.08, "below_conduction_edge_in_hse06_ev": 3.17}], "states_in_hse06": [{"charge": "+1", "unpaired_electrons": 1, "carriers": "on or beside the defect", "lowest_of_the_charges_tried_at_fermi_levels": "below 0.92 eV", "formation_energy_in_r2scan_ev": 1.04, "correction_included_in_hse06_ev": 0.06, "bonds_of_the_added_Ce": "O at 2.05, O at 2.16, O at 2.22, O at 2.23, O at 2.25, O at 2.50, O at 2.89 Å", "atoms_with_most_spin": [{"atom": "O90", "spin": 0.85, "from_the_added_atom_angstrom": 2.5, "bonds": "Ce at 2.50, La at 2.60, La at 2.69, La at 2.79 Å"}], "other_minima": [{"uncorrected_energy_over_this_in_hse06_ev": 0.2, "unpaired_electrons": 1, "carriers": "some trapped elsewhere in the film"}, {"uncorrected_energy_over_this_in_hse06_ev": 0.3, "unpaired_electrons": 1}], "unpaired_electrons_tried_in_either_method": [1], "starts": {"HSE06": 3, "r²SCAN": 9}, "largest_force_ev_per_angstrom": 0.039, "relaxed_positions_of_atoms_that_moved_over_0.15_angstrom": {"Hf18": [11.96, 11.96, 1.91], "O56": [0.96, -1.32, 5.36], "O57": [7.91, 10.65, 4.43], "O69": [9.91, 9.74, 6.47], "O74": [0.23, -2.02, 2.63], "O83": [10.84, 12.2, 3.68], "O104": [-1.87, 8.32, 3.75], "Ce110": [10.74, 10.1, 4.41]}}, {"charge": "0", "unpaired_electrons": 0, "lowest_of_the_charges_tried_at_fermi_levels": "above 0.92 eV and below 3.56 eV", "formation_energy_in_r2scan_ev": 1.28, "bonds_of_the_added_Ce": "O at 2.11, O at 2.17, O at 2.20, O at 2.23, O at 2.24, O at 2.30 Å", "unpaired_electrons_tried_in_either_method": [0], "starts": {"HSE06": 1, "r²SCAN": 9}, "largest_force_ev_per_angstrom": 0.017, "relaxed_positions_of_atoms_that_moved_over_0.15_angstrom": {"O57": [7.6, 10.54, 4.43], "O69": [9.9, 9.81, 6.47], "O83": [10.85, 12.1, 3.69]}}, {"charge": "−1", "unpaired_electrons": 1, "carriers": "on or beside the defect", "lowest_of_the_charges_tried_at_fermi_levels": "above 3.56 eV", "formation_energy_in_r2scan_ev": 4.3, "correction_included_in_hse06_ev": 0.08, "bonds_of_the_added_Ce": "O at 2.30, O at 2.33, O at 2.33, O at 2.34, O at 2.34, O at 2.42, O at 3.14 Å", "atoms_with_most_spin": [{"atom": "Ce110", "spin": 0.98}], "unpaired_electrons_tried_in_either_method": [1], "starts": {"HSE06": 1, "r²SCAN": 9}, "largest_force_ev_per_angstrom": 0.02, "relaxed_positions_of_atoms_that_moved_over_0.15_angstrom": {"Hf18": [12.12, 11.95, 1.93], "La23": [3.34, 1.63, 1.14], "La29": [9.91, 7.13, 6.18], "La31": [8.31, 0.86, 8.88], "La35": [8.96, 10.13, 12.43], "O41": [-0.57, 1.71, 12.81], "O57": [7.77, 10.57, 4.43], "O63": [1.14, 12.61, 10.36], "O69": [9.87, 9.71, 6.51], "O74": [0.77, -1.88, 2.75], "O81": [13.08, 1.77, 2.77], "O83": [10.89, 12.21, 3.62], "O90": [0.3, 7.94, 5.28], "O98": [8.48, 6.09, 2.44], "O101": [2.24, 11.65, 0.86], "O104": [-1.83, 8.69, 2.71], "Ce110": [10.86, 10.03, 4.43]}}]}